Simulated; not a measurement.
{"formula": "ZnMo2O4", "space_group": "Fd-3m", "property": "Raman spectrum", "method": {"name": "harmonic modes at Γ, from force constants by displacements in r²SCAN+U", "program": "The DFT code, with our own scripts for the modes and their symmetries", "known_error": "In our tests on 11 magnets with a gap, ten of them with a U, half of 62 measured Raman lines were met within 1.2%, and nine in ten within 3.8%."}, "notes": ["Only a few kinds of bond are examined in naming a mode's motion, so it may also stretch others.", "The magnetic order has less symmetry than the atoms, and the modes are averaged over its domains, so any splitting that it causes is left out.", "Scattering by magnons is left out.", "The remaining notes are on the crystal's structure and ground state.", "The gap in r²SCAN+U may be too narrow, but a U on Mo or W can also open a gap in a crystal that is really a metal.", "r²SCAN+U can choose the wrong magnetic order, or give one to a crystal that really has none."], "caution": "The crystal's structure or ground state is in some doubt; see the notes after the results.", "values": {"lines_allowed_by_symmetry": 5, "strongest_line_cm-1": null, "strongest_line_percent_of_area": null, "strongest_line_efficiency_1e-9_per_cm_per_sr": null, "total_efficiency_1e-9_per_cm_per_sr": null, "lines": [{"frequency_cm-1": 177, "symmetry": "T2g", "kinetic_energy_and_motion": "Zn 96%"}, {"frequency_cm-1": 434, "symmetry": "Eg", "kinetic_energy_and_motion": "O 100%"}, {"frequency_cm-1": 477, "symmetry": "T2g", "kinetic_energy_and_motion": "O 97%"}, {"frequency_cm-1": 552, "symmetry": "T2g", "kinetic_energy_and_motion": "O 99%"}, {"frequency_cm-1": 624, "symmetry": "A1g", "kinetic_energy_and_motion": "O 100%; stretches Zn–O"}], "optical_modes_by_where_symmetry_allows_them": {"Raman": "A1g + Eg + 3T2g", "infrared": "4T1u", "neither Raman nor infrared": "2A2u + 2Eu + T1g + 2T2u"}}, "structure": {"origin_choice": 2, "cell": {"a": 8.763}, "sites": [["Zn", "8a", 0.125, 0.125, 0.125], ["Mo", "16d", 0.5, 0.5, 0.5], ["O", "32e", 0.2558, 0.2558, 0.2558]], "relaxed_in": "r²SCAN+U (U = 2.7 eV on Mo)", "starting_structure": "a calculated one from the Materials Project"}, "ground_state": {"method": "r²SCAN+U", "program": "dft", "energy_above_hull_meV_per_atom": 0, "magnetic_order": "antiferromagnetic"}, "notes_on_the_results": {"notes": ["The lines' areas aren't calculated. The DFT code gives a magnet's only in a GGA, and in PBEsol without a U this one has no gap, or almost none.", "A separate calculation of its harmonic spectrum, by frozen waves, found no imaginary mode at its own wavevectors.", "The remaining notes are on the crystal's structure and ground state.", "The crystal's relaxation began in space group R-3m with 14 atoms in the primitive cell, and ended within 0.03 Å of the higher symmetry of space group Fd-3m.", "In its magnetic order, a distortion strains the crystal by up to 0.9% and shifts atoms by up to 0.04 Å, which is averaged out in the structure that is given.", "A U works against bonds between atoms of Mo or W, and favours moments in their place. In this crystal, atoms of Mo or W have moments, and their polyhedra share edges or faces. Not all such neighbours really bond. But if these do, their moments, their couplings and the gap may be false, and a form with shorter bonds may be more stable. An oxide may also seem much more stable than it is: of 36 with such moments, the U lowered the energy above the hull in 28, and by over 100 meV per atom in 11."]}, "run_times": {"this_property": ["r²SCAN+U finite-difference Γ-point phonons with their ground state (28 atoms, 48 k-points, spin-polarised): 59 min on 16 vCPUs (AMD EPYC).", "PBEsol single point (28 atoms, 36 k-points, spin-polarised): 25 s on 4 vCPUs (AMD EPYC).", "Together these used 16 vCPU-hours."]}}